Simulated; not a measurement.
{"formula": "Si(CN2)2", "space_group": "Pn-3m", "property": "band gap under pressure", "method": {"name": "r²SCAN, from cells of slightly less and more volume with the shape and atoms relaxed, at 0 K", "program": "dft", "known_error": "In our tests of r²SCAN on nine mostly stiff crystals without moments, the gap's dE/d ln V was on average 1.0 eV from the measured one and its dE/dP 7 meV per GPa, though a soft crystal's error per GPa can be many times that."}, "notes": ["The remaining notes are on the crystal's structure and ground state.", "The gap in r²SCAN is typically 20 to 30% too narrow, by our tests."], "caution": "Some of these results are doubtful; see the notes after them.", "structure": {"origin_choice": 2, "cell": {"a": 6.641}, "sites": [["Si", "2a", 0.25, 0.25, 0.25], ["C", "4b", 0, 0, 0], ["N", "8e", 0.1043, 0.1043, 0.1043]], "relaxed_in": "r²SCAN", "starting_structure": "a calculated one from the Materials Project"}, "values": {"gap_slope_with_pressure_meV_per_GPa": 18.8, "gap_slope_with_log_volume_eV": -2.1, "least_direct_gap_slope_with_log_volume_eV": -2.13, "hydrostatic_bulk_modulus_GPa": 112}, "ground_state": {"method": "r²SCAN", "program": "dft", "energy_above_hull_meV_per_atom": 222, "band_gap_eV": 4.82, "magnetic_order": "none"}, "notes_on_the_results": {"notes": ["With 2% less and more volume (steps of 0.02 in ln V), and the shape and atoms relaxed, the pressure changes by +2.32 and −2.14 GPa, which is a bulk modulus of 112 GPa.", "The r²SCAN gap changes by +42 meV when squeezed and by −42 meV when stretched, so dE/d ln V is −2.10 eV and dE/dP is 18.8 meV per GPa.", "The least direct gap changes by +43 meV when squeezed and by −43 meV when stretched, so its dE/d ln V is −2.13 eV and its dE/dP is 19.1 meV per GPa.", "In this method a strain lowers the structure's energy, so it is mechanically unstable, and these results are for it with its symmetry kept."]}, "run_times": {"this_property": ["r²SCAN relaxation in a fixed cell, 3 runs (14 atoms, 128 k-points): from 6 s (2 steps) to 10 s (3 steps) on 4 vCPUs (AMD EPYC), summing to 25 s.", "r²SCAN single point with band energies, 3 runs (14 atoms, 32 k-points): from 3 s (bands at 18 k-points) to 4 s (bands at 28 k-points) on 4 vCPUs (AMD EPYC), summing to 10 s.", "Together these used 2.3 vCPU-minutes."]}}